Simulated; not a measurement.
{"series": "On surfaces of GaF₃, a metal atom takes 3 C₂H₅ in exchange for the surface's halide", "what_changes": "the face or the site", "about": "These values are gathered from the members' own records, and the series may have further members that aren't given here. A pair of members is compared in the methods that have both. The methods disagree on it if two put it in opposite orders, each by more than any stated margin, and it's otherwise too close to tell if one is within that margin. Signs are counted likewise. A percentage is null where the mean size is within the margin. Agreement between methods doesn't show that they're right.", "quantities": [{"quantity": "the energy to take up the last ligand from its acid, in eV", "methods_and_checks": ["A model of a step in thermal atomic layer etching. Materials and reagents are varied systematically, so this pair needn't be a known or workable etch. Each value is the energy of its equation's right side less the left, so a large positive one is a very unfavourable step. What isn't in square brackets is a gas. Each gas is the one written molecule, though some would condense or form dimers, as those of Al and Ga do strongly. Plane-wave PAW DFT, with no zero-point terms. Learned potentials proposed the structures, r²SCAN+rVV10 converged them, and any other method is a single point on those. RPBE has no dispersion term, so can put a state that dispersion binds, as it does a large adsorbed molecule, far too high. This sort missed our check against the temperatures at which chlorosilanes and TiCl₄ begin to etch fluoride powders, which tests only an order. Over 17 cases, the energy of an atom's whole removal from one flat face in r²SCAN+rVV10 put 28 of 38 like pairs (74%) in the measured order, where the mark was 75% and chance gives 50%. Those cases rest on seven slabs, and no other ligand or sort of surface was tested. With two or more ligands on the atom, one search alone can miss a far lower form. "], "members": [{"member": "GaF₃(01-12) at its fivefold site", "note": "No reliable value was found."}, {"member": "GaF₃(01-12) at its sixfold site", "note": "No reliable value was found."}, {"member": "GaF₃(01-12) with one added GaF₃ unit", "note": "[Ga with 2 C₂H₅] + C₂H₆ → [Ga with 3 C₂H₅] + HF. With 2 C₂H₅, the Ga atom has moved 2.1 Å from its site. With 3 C₂H₅, the Ga atom has moved 2.2 Å from its site, and is already partly removed. With 3 C₂H₅, a ligand is mainly bonded to a neighbouring Ga atom. By a learned potential, the surface with 3 C₂H₅ on its Ga atom and 3 F fewer is metastable by about 1.4 eV.", "r²SCAN+rVV10": 1.88, "HSE06-D3(BJ)": 1.75, "rev-vdW-DF2": 1.65, "RPBE": 2.12, "ωB97M-V": 1.8}, {"member": "amorphous GaF₃", "note": "[Ga with 2 C₂H₅] + C₂H₆ → [Ga with 3 C₂H₅] + HF. With 2 C₂H₅, the Ga atom has moved 3.4 Å from its site, and is already partly removed. With 3 C₂H₅, the Ga atom has moved 2.3 Å from its site, and is already partly removed. With 3 C₂H₅, a ligand is mainly bonded to a neighbouring Ga atom. By a learned potential, the surface with 3 C₂H₅ on its Ga atom and 3 F fewer is metastable by about 0.6 eV. Its own record lists a doubt.", "r²SCAN+rVV10": 1.85, "HSE06-D3(BJ)": 1.49, "rev-vdW-DF2": 1.46, "RPBE": 1.39, "ωB97M-V": 1.73}], "agreement": {"margin": 0.03, "all methods but RPBE": {"on_each_member's_sign": {"agree": 2, "disagree": 0}, "on_each_pair's_order": {"agree": 0, "disagree": 0, "too_close_to_tell": 1}}, "all methods": {"on_each_member's_sign": {"agree": 2, "disagree": 0}, "on_each_pair's_order": {"agree": 0, "disagree": 0, "too_close_to_tell": 1}}, "HSE06-D3(BJ) against r²SCAN+rVV10": {"on_each_member's_sign": {"agree": 2, "disagree": 0}, "on_each_pair's_order": {"agree": 0, "disagree": 0, "too_close_to_tell": 1}, "mean_difference": -0.245, "mean_absolute_difference_as_percent_of_the_mean_size": 13.1, "mean_absolute_difference_in_changes_between_members_as_percent_of_their_mean_size": null}, "rev-vdW-DF2 against r²SCAN+rVV10": {"on_each_member's_sign": {"agree": 2, "disagree": 0}, "on_each_pair's_order": {"agree": 0, "disagree": 0, "too_close_to_tell": 1}, "mean_difference": -0.31, "mean_absolute_difference_as_percent_of_the_mean_size": 16.6, "mean_absolute_difference_in_changes_between_members_as_percent_of_their_mean_size": null}, "ωB97M-V against r²SCAN+rVV10": {"on_each_member's_sign": {"agree": 2, "disagree": 0}, "on_each_pair's_order": {"agree": 0, "disagree": 0, "too_close_to_tell": 1}, "mean_difference": -0.1, "mean_absolute_difference_as_percent_of_the_mean_size": 5.4, "mean_absolute_difference_in_changes_between_members_as_percent_of_their_mean_size": null}, "RPBE against r²SCAN+rVV10": {"on_each_member's_sign": {"agree": 2, "disagree": 0}, "on_each_pair's_order": {"agree": 0, "disagree": 0, "too_close_to_tell": 1}, "mean_difference": -0.11, "mean_absolute_difference_as_percent_of_the_mean_size": 18.8, "mean_absolute_difference_in_changes_between_members_as_percent_of_their_mean_size": null}}}, {"quantity": "the energy for the atom to leave with its ligands, in eV", "methods_and_checks": ["A model of a step in thermal atomic layer etching. Materials and reagents are varied systematically, so this pair needn't be a known or workable etch. Each value is the energy of its equation's right side less the left, so a large positive one is a very unfavourable step. What isn't in square brackets is a gas. Each gas is the one written molecule, though some would condense or form dimers, as those of Al and Ga do strongly. Plane-wave PAW DFT, with no zero-point terms. Learned potentials proposed the structures, r²SCAN+rVV10 converged them, and any other method is a single point on those. RPBE has no dispersion term, so can put a state that dispersion binds, as it does a large adsorbed molecule, far too high. This sort missed our check against the temperatures at which chlorosilanes and TiCl₄ begin to etch fluoride powders, which tests only an order. Over 17 cases, the energy of an atom's whole removal from one flat face in r²SCAN+rVV10 put 28 of 38 like pairs (74%) in the measured order, where the mark was 75% and chance gives 50%. Those cases rest on seven slabs, and no other ligand or sort of surface was tested. With two or more ligands on the atom, one search alone can miss a far lower form. "], "members": [{"member": "GaF₃(01-12) at its fivefold site", "note": "No reliable value was found."}, {"member": "GaF₃(01-12) at its sixfold site", "note": "No reliable value was found."}, {"member": "GaF₃(01-12) with one added GaF₃ unit", "note": "[Ga with 3 C₂H₅] → [vacancy] + Ga(C₂H₅)₃. With 3 C₂H₅, the Ga atom has moved 2.2 Å from its site, and is already partly removed. With 3 C₂H₅, a ligand is mainly bonded to a neighbouring Ga atom. By a learned potential, the surface with 3 C₂H₅ on its Ga atom and 3 F fewer is metastable by about 1.4 eV.", "r²SCAN+rVV10": 2.41, "HSE06-D3(BJ)": 2.2, "rev-vdW-DF2": 2.15, "RPBE": 0.67, "ωB97M-V": 2.34}, {"member": "amorphous GaF₃", "note": "[Ga with 3 C₂H₅] → [vacancy] + Ga(C₂H₅)₃. With 3 C₂H₅, the Ga atom has moved 2.3 Å from its site, and is already partly removed. With 3 C₂H₅, a ligand is mainly bonded to a neighbouring Ga atom. By a learned potential, the surface with 3 C₂H₅ on its Ga atom and 3 F fewer is metastable by about 0.6 eV. In r²SCAN+rVV10 the vacancy can heal by 0.1 eV. Its own record lists a doubt.", "r²SCAN+rVV10": 2.19, "HSE06-D3(BJ)": 2.15, "rev-vdW-DF2": 2.13, "RPBE": 1.23, "ωB97M-V": 2.18}], "agreement": {"margin": 0.03, "all methods but RPBE": {"on_each_member's_sign": {"agree": 2, "disagree": 0}, "on_each_pair's_order": {"agree": 0, "disagree": 0, "too_close_to_tell": 1}}, "all methods": {"on_each_member's_sign": {"agree": 2, "disagree": 0}, "on_each_pair's_order": {"agree": 0, "disagree": 1}}, "HSE06-D3(BJ) against r²SCAN+rVV10": {"on_each_member's_sign": {"agree": 2, "disagree": 0}, "on_each_pair's_order": {"agree": 1, "disagree": 0}, "mean_difference": -0.125, "mean_absolute_difference_as_percent_of_the_mean_size": 5.4, "mean_absolute_difference_in_changes_between_members_as_percent_of_their_mean_size": 77.3}, "rev-vdW-DF2 against r²SCAN+rVV10": {"on_each_member's_sign": {"agree": 2, "disagree": 0}, "on_each_pair's_order": {"agree": 0, "disagree": 0, "too_close_to_tell": 1}, "mean_difference": -0.16, "mean_absolute_difference_as_percent_of_the_mean_size": 7.0, "mean_absolute_difference_in_changes_between_members_as_percent_of_their_mean_size": 90.9}, "ωB97M-V against r²SCAN+rVV10": {"on_each_member's_sign": {"agree": 2, "disagree": 0}, "on_each_pair's_order": {"agree": 1, "disagree": 0}, "mean_difference": -0.04, "mean_absolute_difference_as_percent_of_the_mean_size": 1.7, "mean_absolute_difference_in_changes_between_members_as_percent_of_their_mean_size": 27.3}, "RPBE against r²SCAN+rVV10": {"on_each_member's_sign": {"agree": 2, "disagree": 0}, "on_each_pair's_order": {"agree": 0, "disagree": 1}, "mean_difference": -1.35, "mean_absolute_difference_as_percent_of_the_mean_size": 58.7, "mean_absolute_difference_in_changes_between_members_as_percent_of_their_mean_size": 354.5}}}, {"quantity": "the energy of the whole removal from this site, in eV", "methods_and_checks": ["A model of a step in thermal atomic layer etching. Materials and reagents are varied systematically, so this pair needn't be a known or workable etch. Each value is the energy of its equation's right side less the left, so a large positive one is a very unfavourable step. What isn't in square brackets is a gas. Each gas is the one written molecule, though some would condense or form dimers, as those of Al and Ga do strongly. Plane-wave PAW DFT, with no zero-point terms. Learned potentials proposed the structures, r²SCAN+rVV10 converged them, and any other method is a single point on those. RPBE has no dispersion term, so can put a state that dispersion binds, as it does a large adsorbed molecule, far too high. This sort missed our check against the temperatures at which chlorosilanes and TiCl₄ begin to etch fluoride powders, which tests only an order. Over 17 cases, the energy of an atom's whole removal from one flat face in r²SCAN+rVV10 put 28 of 38 like pairs (74%) in the measured order, where the mark was 75% and chance gives 50%. Those cases rest on seven slabs, and no other ligand or sort of surface was tested. With two or more ligands on the atom, one search alone can miss a far lower form. "], "members": [{"member": "GaF₃(01-12) at its fivefold site", "note": "[surface] + 3 C₂H₆ → [vacancy] + Ga(C₂H₅)₃ + 3 HF. In r²SCAN+rVV10 the vacancy can heal by 1.1 eV.", "r²SCAN+rVV10": 7.96, "HSE06-D3(BJ)": 7.12, "rev-vdW-DF2": 6.72, "RPBE": 5.44, "ωB97M-V": 7.55}, {"member": "GaF₃(01-12) at its sixfold site", "note": "[surface] + 3 C₂H₆ → [vacancy] + Ga(C₂H₅)₃ + 3 HF. In r²SCAN+rVV10 the vacancy can heal by 1.0 eV.", "r²SCAN+rVV10": 7.87, "HSE06-D3(BJ)": 7.0, "rev-vdW-DF2": 6.61, "RPBE": 5.22, "ωB97M-V": 7.39}, {"member": "GaF₃(01-12) with one added GaF₃ unit", "note": "[surface] + 3 C₂H₆ → [vacancy] + Ga(C₂H₅)₃ + 3 HF.", "r²SCAN+rVV10": 6.2, "HSE06-D3(BJ)": 5.38, "rev-vdW-DF2": 5.14, "RPBE": 4.11, "ωB97M-V": 5.8}, {"member": "amorphous GaF₃", "note": "[surface] + 3 C₂H₆ → [vacancy] + Ga(C₂H₅)₃ + 3 HF. In r²SCAN+rVV10 the vacancy can heal by 0.1 eV. Its own record lists a doubt.", "r²SCAN+rVV10": 6.3, "HSE06-D3(BJ)": 5.67, "rev-vdW-DF2": 5.44, "RPBE": 4.85, "ωB97M-V": 5.98}], "agreement": {"margin": 0.03, "all methods but RPBE": {"on_each_member's_sign": {"agree": 4, "disagree": 0}, "on_each_pair's_order": {"agree": 6, "disagree": 0}}, "all methods": {"on_each_member's_sign": {"agree": 4, "disagree": 0}, "on_each_pair's_order": {"agree": 6, "disagree": 0}}, "HSE06-D3(BJ) against r²SCAN+rVV10": {"on_each_member's_sign": {"agree": 4, "disagree": 0}, "on_each_pair's_order": {"agree": 6, "disagree": 0}, "mean_difference": -0.79, "mean_absolute_difference_as_percent_of_the_mean_size": 11.2, "mean_absolute_difference_in_changes_between_members_as_percent_of_their_mean_size": 10.8}, "rev-vdW-DF2 against r²SCAN+rVV10": {"on_each_member's_sign": {"agree": 4, "disagree": 0}, "on_each_pair's_order": {"agree": 6, "disagree": 0}, "mean_difference": -1.1, "mean_absolute_difference_as_percent_of_the_mean_size": 15.6, "mean_absolute_difference_in_changes_between_members_as_percent_of_their_mean_size": 20.1}, "ωB97M-V against r²SCAN+rVV10": {"on_each_member's_sign": {"agree": 4, "disagree": 0}, "on_each_pair's_order": {"agree": 6, "disagree": 0}, "mean_difference": -0.403, "mean_absolute_difference_as_percent_of_the_mean_size": 5.7, "mean_absolute_difference_in_changes_between_members_as_percent_of_their_mean_size": 7.2}, "RPBE against r²SCAN+rVV10": {"on_each_member's_sign": {"agree": 4, "disagree": 0}, "on_each_pair's_order": {"agree": 6, "disagree": 0}, "mean_difference": -2.18, "mean_absolute_difference_as_percent_of_the_mean_size": 30.7, "mean_absolute_difference_in_changes_between_members_as_percent_of_their_mean_size": 58.8}}}, {"quantity": "the energy to take up the last ligand from another reagent, in eV", "methods_and_checks": ["A model of a step in thermal atomic layer etching. Materials and reagents are varied systematically, so this pair needn't be a known or workable etch. Each value is the energy of its equation's right side less the left, so a large positive one is a very unfavourable step. What isn't in square brackets is a gas. Each gas is the one written molecule, though some would condense or form dimers, as those of Al and Ga do strongly. Plane-wave PAW DFT, with no zero-point terms. Learned potentials proposed the structures, r²SCAN+rVV10 converged them, and any other method is a single point on those. RPBE has no dispersion term, so can put a state that dispersion binds, as it does a large adsorbed molecule, far too high. This sort missed our check against the temperatures at which chlorosilanes and TiCl₄ begin to etch fluoride powders, which tests only an order. Over 17 cases, the energy of an atom's whole removal from one flat face in r²SCAN+rVV10 put 28 of 38 like pairs (74%) in the measured order, where the mark was 75% and chance gives 50%. Those cases rest on seven slabs, and no other ligand or sort of surface was tested. With two or more ligands on the atom, one search alone can miss a far lower form. "], "members": [{"member": "GaF₃(01-12) at its fivefold site", "note": "No reliable value was found."}, {"member": "GaF₃(01-12) at its sixfold site", "note": "No reliable value was found."}, {"member": "GaF₃(01-12) with one added GaF₃ unit", "note": "[Ga with 2 C₂H₅] + Zn(C₂H₅)₂ → [Ga with 3 C₂H₅] + ZnF(C₂H₅). With 2 C₂H₅, the Ga atom has moved 2.1 Å from its site. With 3 C₂H₅, the Ga atom has moved 2.2 Å from its site, and is already partly removed. With 3 C₂H₅, a ligand is mainly bonded to a neighbouring Ga atom. By a learned potential, the surface with 3 C₂H₅ on its Ga atom and 3 F fewer is metastable by about 1.4 eV.", "r²SCAN+rVV10": 0.56, "HSE06-D3(BJ)": 0.53, "rev-vdW-DF2": 0.39, "RPBE": 0.84, "ωB97M-V": 0.53}, {"member": "amorphous GaF₃", "note": "[Ga with 2 C₂H₅] + Zn(C₂H₅)₂ → [Ga with 3 C₂H₅] + ZnF(C₂H₅). With 2 C₂H₅, the Ga atom has moved 3.4 Å from its site, and is already partly removed. With 3 C₂H₅, the Ga atom has moved 2.3 Å from its site, and is already partly removed. With 3 C₂H₅, a ligand is mainly bonded to a neighbouring Ga atom. By a learned potential, the surface with 3 C₂H₅ on its Ga atom and 3 F fewer is metastable by about 0.6 eV. Its own record lists a doubt.", "r²SCAN+rVV10": 0.54, "HSE06-D3(BJ)": 0.27, "rev-vdW-DF2": 0.19, "RPBE": 0.11, "ωB97M-V": 0.47}], "agreement": {"margin": 0.03, "all methods but RPBE": {"on_each_member's_sign": {"agree": 2, "disagree": 0}, "on_each_pair's_order": {"agree": 0, "disagree": 0, "too_close_to_tell": 1}}, "all methods": {"on_each_member's_sign": {"agree": 2, "disagree": 0}, "on_each_pair's_order": {"agree": 0, "disagree": 0, "too_close_to_tell": 1}}, "HSE06-D3(BJ) against r²SCAN+rVV10": {"on_each_member's_sign": {"agree": 2, "disagree": 0}, "on_each_pair's_order": {"agree": 0, "disagree": 0, "too_close_to_tell": 1}, "mean_difference": -0.15, "mean_absolute_difference_as_percent_of_the_mean_size": 27.3, "mean_absolute_difference_in_changes_between_members_as_percent_of_their_mean_size": null}, "rev-vdW-DF2 against r²SCAN+rVV10": {"on_each_member's_sign": {"agree": 2, "disagree": 0}, "on_each_pair's_order": {"agree": 0, "disagree": 0, "too_close_to_tell": 1}, "mean_difference": -0.26, "mean_absolute_difference_as_percent_of_the_mean_size": 47.3, "mean_absolute_difference_in_changes_between_members_as_percent_of_their_mean_size": null}, "ωB97M-V against r²SCAN+rVV10": {"on_each_member's_sign": {"agree": 2, "disagree": 0}, "on_each_pair's_order": {"agree": 0, "disagree": 0, "too_close_to_tell": 1}, "mean_difference": -0.05, "mean_absolute_difference_as_percent_of_the_mean_size": 9.1, "mean_absolute_difference_in_changes_between_members_as_percent_of_their_mean_size": null}, "RPBE against r²SCAN+rVV10": {"on_each_member's_sign": {"agree": 2, "disagree": 0}, "on_each_pair's_order": {"agree": 0, "disagree": 0, "too_close_to_tell": 1}, "mean_difference": -0.075, "mean_absolute_difference_as_percent_of_the_mean_size": 64.5, "mean_absolute_difference_in_changes_between_members_as_percent_of_their_mean_size": null}}}, {"quantity": "the energy of the whole removal from this site by that reagent, in eV", "methods_and_checks": ["A model of a step in thermal atomic layer etching. Materials and reagents are varied systematically, so this pair needn't be a known or workable etch. Each value is the energy of its equation's right side less the left, so a large positive one is a very unfavourable step. What isn't in square brackets is a gas. Each gas is the one written molecule, though some would condense or form dimers, as those of Al and Ga do strongly. Plane-wave PAW DFT, with no zero-point terms. Learned potentials proposed the structures, r²SCAN+rVV10 converged them, and any other method is a single point on those. RPBE has no dispersion term, so can put a state that dispersion binds, as it does a large adsorbed molecule, far too high. This sort missed our check against the temperatures at which chlorosilanes and TiCl₄ begin to etch fluoride powders, which tests only an order. Over 17 cases, the energy of an atom's whole removal from one flat face in r²SCAN+rVV10 put 28 of 38 like pairs (74%) in the measured order, where the mark was 75% and chance gives 50%. Those cases rest on seven slabs, and no other ligand or sort of surface was tested. With two or more ligands on the atom, one search alone can miss a far lower form. "], "members": [{"member": "GaF₃(01-12) at its fivefold site", "note": "[surface] + 3 Zn(C₂H₅)₂ → [vacancy] + Ga(C₂H₅)₃ + 3 ZnF(C₂H₅). In r²SCAN+rVV10 the vacancy can heal by 1.1 eV.", "r²SCAN+rVV10": 4.0, "HSE06-D3(BJ)": 3.47, "rev-vdW-DF2": 2.92, "RPBE": 1.6, "ωB97M-V": 3.76}, {"member": "GaF₃(01-12) at its sixfold site", "note": "[surface] + 3 Zn(C₂H₅)₂ → [vacancy] + Ga(C₂H₅)₃ + 3 ZnF(C₂H₅). In r²SCAN+rVV10 the vacancy can heal by 1.0 eV.", "r²SCAN+rVV10": 3.91, "HSE06-D3(BJ)": 3.35, "rev-vdW-DF2": 2.81, "RPBE": 1.37, "ωB97M-V": 3.6}, {"member": "GaF₃(01-12) with one added GaF₃ unit", "note": "[surface] + 3 Zn(C₂H₅)₂ → [vacancy] + Ga(C₂H₅)₃ + 3 ZnF(C₂H₅).", "r²SCAN+rVV10": 2.25, "HSE06-D3(BJ)": 1.72, "rev-vdW-DF2": 1.34, "RPBE": 0.26, "ωB97M-V": 2.01}, {"member": "amorphous GaF₃", "note": "[surface] + 3 Zn(C₂H₅)₂ → [vacancy] + Ga(C₂H₅)₃ + 3 ZnF(C₂H₅). In r²SCAN+rVV10 the vacancy can heal by 0.1 eV. Its own record lists a doubt.", "r²SCAN+rVV10": 2.35, "HSE06-D3(BJ)": 2.02, "rev-vdW-DF2": 1.64, "RPBE": 1.0, "ωB97M-V": 2.2}], "agreement": {"margin": 0.03, "all methods but RPBE": {"on_each_member's_sign": {"agree": 4, "disagree": 0}, "on_each_pair's_order": {"agree": 6, "disagree": 0}}, "all methods": {"on_each_member's_sign": {"agree": 4, "disagree": 0}, "on_each_pair's_order": {"agree": 6, "disagree": 0}}, "HSE06-D3(BJ) against r²SCAN+rVV10": {"on_each_member's_sign": {"agree": 4, "disagree": 0}, "on_each_pair's_order": {"agree": 6, "disagree": 0}, "mean_difference": -0.487, "mean_absolute_difference_as_percent_of_the_mean_size": 15.6, "mean_absolute_difference_in_changes_between_members_as_percent_of_their_mean_size": 10.1}, "rev-vdW-DF2 against r²SCAN+rVV10": {"on_each_member's_sign": {"agree": 4, "disagree": 0}, "on_each_pair's_order": {"agree": 6, "disagree": 0}, "mean_difference": -0.95, "mean_absolute_difference_as_percent_of_the_mean_size": 30.4, "mean_absolute_difference_in_changes_between_members_as_percent_of_their_mean_size": 19.7}, "ωB97M-V against r²SCAN+rVV10": {"on_each_member's_sign": {"agree": 4, "disagree": 0}, "on_each_pair's_order": {"agree": 6, "disagree": 0}, "mean_difference": -0.235, "mean_absolute_difference_as_percent_of_the_mean_size": 7.5, "mean_absolute_difference_in_changes_between_members_as_percent_of_their_mean_size": 7.0}, "RPBE against r²SCAN+rVV10": {"on_each_member's_sign": {"agree": 4, "disagree": 0}, "on_each_pair's_order": {"agree": 6, "disagree": 0}, "mean_difference": -2.07, "mean_absolute_difference_as_percent_of_the_mean_size": 66.2, "mean_absolute_difference_in_changes_between_members_as_percent_of_their_mean_size": 58.4}}}]}